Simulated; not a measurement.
{"series": "A molecule breaks one of a surface atom's bonds (the etchant: HF; the surface: Si₀.₅Ge₀.₅(100)-(2×1), with one H on each dimer atom; the site: 4; the bond: to *GeH (a dimer bond); the atom's end groups: F; the atom's bonds to the solid: 3)", "what_changes": "the proton's relay", "about": "These values are gathered from the members' own records, and the series may have further members that aren't given here. A pair of members is compared in the methods that have both. The methods disagree on it if two put it in opposite orders, each by more than any stated margin, and it's otherwise too close to tell if one is within that margin. Signs are counted likewise. A percentage is null where the mean size is within the margin. Agreement between methods doesn't show that they're right.", "quantities": [{"quantity": "the adsorption energy, in eV", "methods_and_checks": ["Plane-wave PAW DFT on slabs in the DFT code, with no zero-point terms. A learned potential proposed the structures, r²SCAN+rVV10 converged them, and any other method is a single point on those. Where 17 saddles from the same search were set against experiments, mostly for small molecules on silicon and metals, r²SCAN+rVV10's energy from the gas was off by 0.38 eV on average (70% of their mean size), and too low in 16. Against seven measured activation energies of eliminations from silanes, halodisilanes and germanes in the gas, r²SCAN+rVV10 with zero-point terms was off by 0.18 eV on average (8%), and missed our mark on the changes between like reactions (0.28 eV off, or about 100% of their mean size). On those molecules ωB97M-V (7%) and CCSD(T) (5%) met our marks. The highest step of one atom's removal didn't predict the measured activation energies of eight whole etches of Si and SiO₂, and missed our mark. Three of those, all by halogens or their atoms, had a stage for which no path to a stable product was found, and the other five were off by 0.8 eV on average (about 80%). RPBE has no dispersion term, so can put a state that dispersion binds, as it does a large adsorbed molecule, far too high. The methods' agreement is therefore also counted without it."], "members": [{"member": "H₂O", "note": "Its own record lists a doubt. Its path starts with one bond already parted, for which no saddle was located.", "r²SCAN+rVV10": -0.9, "HSE06-D3(BJ)": -0.79, "rev-vdW-DF2": -0.8, "RPBE": -0.27, "ωB97M-V": -0.84}, {"member": "none", "note": "Its own record lists a doubt.", "r²SCAN+rVV10": -0.38, "HSE06-D3(BJ)": -0.32, "rev-vdW-DF2": -0.33, "RPBE": -0.07, "ωB97M-V": -0.36}], "agreement": {"margin": 0.03, "all methods but RPBE": {"on_each_member's_sign": {"agree": 2, "disagree": 0}, "on_each_pair's_order": {"agree": 1, "disagree": 0}}, "all methods": {"on_each_member's_sign": {"agree": 2, "disagree": 0}, "on_each_pair's_order": {"agree": 1, "disagree": 0}}, "HSE06-D3(BJ) against r²SCAN+rVV10": {"on_each_member's_sign": {"agree": 2, "disagree": 0}, "on_each_pair's_order": {"agree": 1, "disagree": 0}, "mean_difference": 0.085, "mean_absolute_difference_as_percent_of_the_mean_size": 13.3, "mean_absolute_difference_in_changes_between_members_as_percent_of_their_mean_size": 9.6}, "rev-vdW-DF2 against r²SCAN+rVV10": {"on_each_member's_sign": {"agree": 2, "disagree": 0}, "on_each_pair's_order": {"agree": 1, "disagree": 0}, "mean_difference": 0.075, "mean_absolute_difference_as_percent_of_the_mean_size": 11.7, "mean_absolute_difference_in_changes_between_members_as_percent_of_their_mean_size": 9.6}, "ωB97M-V against r²SCAN+rVV10": {"on_each_member's_sign": {"agree": 2, "disagree": 0}, "on_each_pair's_order": {"agree": 1, "disagree": 0}, "mean_difference": 0.04, "mean_absolute_difference_as_percent_of_the_mean_size": 6.3, "mean_absolute_difference_in_changes_between_members_as_percent_of_their_mean_size": 7.7}, "RPBE against r²SCAN+rVV10": {"on_each_member's_sign": {"agree": 2, "disagree": 0}, "on_each_pair's_order": {"agree": 1, "disagree": 0}, "mean_difference": 0.47, "mean_absolute_difference_as_percent_of_the_mean_size": 73.4, "mean_absolute_difference_in_changes_between_members_as_percent_of_their_mean_size": 61.5}}}, {"quantity": "the reaction energy, in eV", "methods_and_checks": ["Plane-wave PAW DFT on slabs in the DFT code, with no zero-point terms. A learned potential proposed the structures, r²SCAN+rVV10 converged them, and any other method is a single point on those. Where 17 saddles from the same search were set against experiments, mostly for small molecules on silicon and metals, r²SCAN+rVV10's energy from the gas was off by 0.38 eV on average (70% of their mean size), and too low in 16. Against seven measured activation energies of eliminations from silanes, halodisilanes and germanes in the gas, r²SCAN+rVV10 with zero-point terms was off by 0.18 eV on average (8%), and missed our mark on the changes between like reactions (0.28 eV off, or about 100% of their mean size). On those molecules ωB97M-V (7%) and CCSD(T) (5%) met our marks. The highest step of one atom's removal didn't predict the measured activation energies of eight whole etches of Si and SiO₂, and missed our mark. Three of those, all by halogens or their atoms, had a stage for which no path to a stable product was found, and the other five were off by 0.8 eV on average (about 80%). RPBE has no dispersion term, so can put a state that dispersion binds, as it does a large adsorbed molecule, far too high. The methods' agreement is therefore also counted without it. A relay comes back unchanged, so it can't change this energy. Any differences here only show which forms of the surface and the product each case's search found."], "members": [{"member": "H₂O", "note": "Its own record lists a doubt.", "r²SCAN+rVV10": -1.48, "HSE06-D3(BJ)": -1.28, "rev-vdW-DF2": -1.29, "RPBE": -0.87, "ωB97M-V": -1.52}, {"member": "none", "note": "Its own record lists a doubt.", "r²SCAN+rVV10": -1.48, "HSE06-D3(BJ)": -1.28, "rev-vdW-DF2": -1.29, "RPBE": -0.87, "ωB97M-V": -1.52}], "agreement": {"margin": 0.03, "all methods but RPBE": {"on_each_member's_sign": {"agree": 2, "disagree": 0}, "on_each_pair's_order": {"agree": 0, "disagree": 0, "too_close_to_tell": 1}}, "all methods": {"on_each_member's_sign": {"agree": 2, "disagree": 0}, "on_each_pair's_order": {"agree": 0, "disagree": 0, "too_close_to_tell": 1}}, "HSE06-D3(BJ) against r²SCAN+rVV10": {"on_each_member's_sign": {"agree": 2, "disagree": 0}, "on_each_pair's_order": {"agree": 0, "disagree": 0, "too_close_to_tell": 1}, "mean_difference": 0.2, "mean_absolute_difference_as_percent_of_the_mean_size": 13.5, "mean_absolute_difference_in_changes_between_members_as_percent_of_their_mean_size": null}, "rev-vdW-DF2 against r²SCAN+rVV10": {"on_each_member's_sign": {"agree": 2, "disagree": 0}, "on_each_pair's_order": {"agree": 0, "disagree": 0, "too_close_to_tell": 1}, "mean_difference": 0.19, "mean_absolute_difference_as_percent_of_the_mean_size": 12.8, "mean_absolute_difference_in_changes_between_members_as_percent_of_their_mean_size": null}, "ωB97M-V against r²SCAN+rVV10": {"on_each_member's_sign": {"agree": 2, "disagree": 0}, "on_each_pair's_order": {"agree": 0, "disagree": 0, "too_close_to_tell": 1}, "mean_difference": -0.04, "mean_absolute_difference_as_percent_of_the_mean_size": 2.7, "mean_absolute_difference_in_changes_between_members_as_percent_of_their_mean_size": null}, "RPBE against r²SCAN+rVV10": {"on_each_member's_sign": {"agree": 2, "disagree": 0}, "on_each_pair's_order": {"agree": 0, "disagree": 0, "too_close_to_tell": 1}, "mean_difference": 0.61, "mean_absolute_difference_as_percent_of_the_mean_size": 41.2, "mean_absolute_difference_in_changes_between_members_as_percent_of_their_mean_size": null}}}]}